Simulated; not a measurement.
{"formula": "Zn3TeSe2", "space_group": "Cc", "property": "point defect", "of": {"defect": "Se on Te's site"}, "method": {"name": "r²SCAN+rVV10 supercell at one k-point, searched from several starting structures in PBEsol, corrected for its size, and set against HSE06's band edges", "program": "VASP 6.6.1, with our DFT code for the band edges and the permittivity, and pydefect 0.10.1 for the correction", "known_error": "This sort of defect wasn't checked systematically, but donors' levels deeper than 0.1 eV were 0.4 eV from measured ones on average, and anion vacancies' 0.6 eV; formation energies were 0.5 eV off for Schottky and Frenkel pairs, nearly all in halides, and a like calculation of neutral oxygen vacancies was 0.8 eV off."}, "notes": ["Charges from +2 to −2 were calculated, in a supercell of 48 atoms whose images lie 10.8 Å apart. There, at one mean-value k-point, away from Γ, VASP relaxed 15 defect structures with PBEsol, and then, with r²SCAN+rVV10, the best at each charge that the defect held. A relaxation stops, often at its first step in the second functional, once it is predicted to gain under 4 meV more in the first or 8 meV in the second, and that gain is counted. One that runs out of steps may have up to 50 meV left. The size correction (after Kumagai and Oba) uses a static permittivity of 9.8.", "An electron that might trap itself beside it wasn't sought. Only the nearest neighbours are listed, so longer bonds may be left out.", "The remaining notes are on the crystal's structure and ground state.", "The gap in r²SCAN+rVV10 is typically 20 to 30% too narrow, by our tests.", "With spin–orbit coupling a gap in r²SCAN+rVV10 is usually too narrow, so it needn't be nearer the real one than the gap without."], "values": {"host_band_gap_eV": 2.27, "stable_charges": [0], "transition_levels": [], "formation_energy_with_fermi_level_at_valence_band_top_eV": {"0": 0.07}, "formation_energy_with_fermi_level_in_mid_gap_eV": 0.07, "growth_for_these_energies": {"favours_the_defect": "most", "chemical_potentials_from_elements_at_0_K_eV": {"Se": -1.66, "Te": -1.07}, "in_equilibrium_with": ["the phases into which the crystal would decompose, in its place", "solid ZnSe from the Materials Project", "solid ZnTe from the Materials Project"]}}, "structure": {"cell": {"a": 7.088, "b": 12.278, "c": 7.086, "beta": 109.43}, "sites": [["Zn", "4a", 0, 0.0824, 0], ["Zn", "4a", 0.0215, 0.2409, 0.5016], ["Zn", "4a", 0.0264, 0.4066, 0.0202], ["Te", "4a", 0.3911, 0.0853, 0.1315], ["Se", "4a", 0.39, 0.2541, 0.6326], ["Se", "4a", 0.3912, 0.4172, 0.1319]], "relaxed_in": "r²SCAN+rVV10", "starting_structure": "a calculated one from the Alexandria database"}, "ground_state": {"method": "r²SCAN+rVV10", "program": "our DFT code", "energy_above_hull_meV_per_atom": 14, "magnetic_order": "none"}, "notes_on_the_results": {"notes": ["Aligned by the mean electrostatic potential, HSE06's valence-band top lies 0.29 eV below r²SCAN+rVV10's, and its conduction-band bottom 0.25 eV above r²SCAN+rVV10's, whose gap is 1.73 eV with the supercell's settings. These values leave out spin–orbit coupling, which narrows the ground state's gap by 0.16 eV. Unless it is said below, a deep level stays put while those edges move, so its depth changes by that edge's shift.", "The defect is neutral at every Fermi level, with no level in the gap.", "At a charge of 0, it has 4 Zn at 2.48 Å, where Te had 4 Zn at 2.61 Å.", "These energies put the crystal 14 meV per atom above its competing phases of other formulas, which is within the functional's error, so it is taken as level with them, which narrows the chemical potentials' range or fixes them."]}, "run_times": {"this_property": ["Our DFT code, r²SCAN single point (12 atoms, 36 k-points): 19 s on 4 vCPUs (Intel Xeon Platinum 8259CL).", "Our DFT code, r²SCAN single point (12 atoms, 135 k-points): 13 s on 16 vCPUs (Intel Xeon).", "Our DFT code, r²SCAN single point with band energies (12 atoms, 36 k-points, bands at 64 k-points): 9 s on 16 vCPUs (AMD EPYC).", "Our DFT code, r²SCAN single point with band energies, 2 runs (12 atoms): 10 s (36 k-points, bands at 5 k-points) and 36 s (4×4×4 k-mesh, bands at 4 k-points) on 4 vCPUs.", "Our DFT code, HSE06 single point (12 atoms, 36 k-points): 76 s on 16 vCPUs (AMD EPYC).", "Our DFT code, r²SCAN DFPT Γ-point phonons, permittivity and Born charges with their ground state (12 atoms, 60 k-points, 6×6×6 k-mesh for the density and further k-points of its own for the field's response): 10 s on one H100 GPU.", "pydefect, finite-size charge corrections, 12 runs: 2 s each on 4 vCPUs (AMD EPYC), summing to 24 s.", "Its runs, timed or not, include those on the perfect crystal, and any on an element, but not those behind its hull of competing phases."]}}